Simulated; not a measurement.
{"formula": "AgCu2GeF8", "space_group": "P-1", "property": "magnetic ground state among collinear orders", "method": {"name": "r²SCAN", "program": "dft", "known_error": "On oxides and halides that come out as metals without a U in our tests, it told rightly whether a magnet has a net moment or is an antiferromagnet in 25 of 44, and gave moments to 32 of 38 that have no magnetic order. Its competing phases and elements may have used one too. Put on one zero, their energies agreed within 0.13 meV per atom in nine of ten, but about one magnetic run in fifty ended in another state."}, "notes": ["The moments are spins alone, and a site's is that within a sphere whose radius is about 0.4 of its atom's shortest bond.", "A label such as F4 counts that element's sites, in the structure's order.", "Without a U, r²SCAN can turn an insulating oxide or halide with moments into a metal.", "r²SCAN can give a metal moments that are too large, or that the real one lacks, and can choose the wrong order."], "caution": "Some of these results are doubtful; see the notes after them.", "values": {"magnetic_order": "ferromagnetic", "kind_of_order_is_decided_in_this_method": false, "net_moment_μB_per_formula_unit": 1.0, "magnetisation_T": 0.075, "site_moments_μB": {"Cu": 0.42, "F4": 0.05}, "spin_polarisation_at_fermi_level_percent": -100, "whole_band_gap_of_the_insulating_spin_eV": 2.03, "list_of_orders": [{"order": "parallel spins", "energy_meV_per_magnetic_atom": 0}, {"order": "spins opposed in none of the Cu–Cu pairs at 3.09 Å, all at 4.23 Å, none at 4.56 Å and none at 4.96 Å", "energy_meV_per_magnetic_atom": 0.8}, {"order": "spins opposed in none of the Cu–Cu pairs at 3.09 Å, all at 4.23 Å, none at 4.56 Å and all at 4.96 Å", "energy_meV_per_magnetic_atom": 1.4}, {"order": "spins opposed in none of the Cu–Cu pairs at 3.09 Å, none at 4.23 Å, all at 4.56 Å and all at 4.96 Å", "energy_meV_per_magnetic_atom": 1.9}, {"order": "spins opposed in all of the Cu–Cu pairs at 3.09 Å, all at 4.23 Å, all at 4.56 Å and all at 4.96 Å", "energy_meV_per_magnetic_atom": 29}]}, "structure": {"cell": {"a": 4.558, "b": 4.957, "c": 7.105, "alpha": 77.58, "beta": 82.79, "gamma": 82.65}, "sites": [["Ag", "1a", 0, 0, 0], ["Cu", "2i", 0.404, 0.4954, 0.2171], ["Ge", "1b", 0, 0, 0.5], ["F", "2i", 0.1948, 0.8149, 0.7016], ["F", "2i", 0.2641, 0.8426, 0.3324], ["F", "2i", 0.2242, 0.2853, 0.4657], ["F", "2i", 0.3571, 0.2991, 1.0018]], "relaxed_in": "r²SCAN", "starting_structure": "a calculated one from the Alexandria database"}, "ground_state": {"method": "r²SCAN", "program": "dft", "energy_above_hull_meV_per_atom": 80}, "notes_on_the_results": {"notes": ["By their coarse meshes of k-points, the list's energies can be several meV off.", "The polarisation is averaged over about 0.1 eV, and is negative since it favours the minority spin.", "The magnetic order is undecided, since the lowest states are too close to rank with confidence. One of them has opposed spins and no net moment, and the values are for another.", "This is the lowest state found from 20 collinear starts. The list's distances and energies, per Cu, are from rougher runs with fewer k-points, on the structure relaxed from parallel spins. With the full k-points, and relaxed only where that promised a gain, the best other state lies 0.8 meV per Cu higher. The list leaves out further states, from +18.1 up.", "The ground state's Fermi level lies about 0.2 eV above a gap of about 0.9 eV, with 1 electron between them for every 12 atoms, and about 0.2 eV below a gap of about 0.6 eV, with 1 hole between them for every 12 atoms. It is a half-metal, with its gap in the majority spin."]}}